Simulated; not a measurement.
{"formula": "K3TiO3(NH2)", "space_group": "P-1", "property": "orbital make-up of the electronic states", "method": {"name": "r²SCAN, with Löwdin's projections of the states", "program": "our DFT code", "known_error": "In our tests on 61 crystals, our DFT code and VASP agreed within 0.05 eV on a centre and 1 point on a share nine times in ten, but another choice of orbitals often changes a share by 10 to 60% of itself, and typically moves a centre by 0.1 eV, or by 0.3 for an early metal's d and 0.7 for a metal's p."}, "notes": ["Our DFT code projects the states on free atoms' orbitals, made orthogonal by Löwdin's method, and our own script averages over energy, so counts and shares are approximate.", "A shell's centre is the mean energy of the middle 80% of its filled states, over all its element's atoms, and its marks are the means around their 10% and 90% points. Its count includes its share of the bonds, so a formally empty shell has one too.", "What a shell has below the lowest energy that is counted, as in the 2s bands of N, O and F, is left out, so its count can be short.", "Energies are from the valence-band top, and states are counted down to −12 eV, or −17 for K 3p. A shell may have gaps between its marks, so its centre is a mean and needn't be a level. Weight in a distant band can pull a mark far out, and the centre too.", "The shares of the highest filled and the lowest empty state are means over any states that are degenerate with them. Those within 0.3 eV can differ, since a flatter band nearby can outweigh that state.", "The remaining notes are on the crystal's structure and ground state.", "The gap in r²SCAN is typically 20 to 30% too narrow, by our tests."], "caution": "Some of these results are doubtful; see the notes after them.", "structure": {"cell": {"a": 6.425, "b": 6.716, "c": 7.325, "alpha": 95.81, "beta": 101.74, "gamma": 91.95}, "sites": [["K", "2i", 0.165, 0.1936, 0.4871], ["K", "2i", 0.225, 0.5214, 0.8697], ["K", "2i", 0.2613, 0.0878, 0.0303], ["Ti", "2i", 0.2833, 0.6998, 0.306], ["O", "2i", 0.0641, 0.8536, 0.244], ["O", "2i", 0.2004, 0.4414, 0.2345], ["O", "2i", 0.5083, 0.2298, 0.8099], ["N", "2i", 0.3694, 0.75, 0.5928], ["H", "2i", 0.4033, 0.8955, 0.6504], ["H", "2i", 0.4962, 0.673, 0.6523]], "relaxed_in": "r²SCAN", "starting_structure": "a calculated one from the Open Quantum Materials Database"}, "values": {"filled_shells": {"K 3p": {"electrons_per_atom": 6.0, "centre_eV": -12.04, "lower_mark_eV": -12.3, "upper_mark_eV": -11.8}, "Ti 3d": {"electrons_per_atom": 2.2, "centre_eV": -1.58, "lower_mark_eV": -2.4, "upper_mark_eV": -1.2}, "O 2p": {"electrons_per_atom": 5.1, "centre_eV": -1.03, "lower_mark_eV": -1.7, "upper_mark_eV": -0.1}, "N 2p": {"electrons_per_atom": 4.5, "centre_eV": -2.62, "lower_mark_eV": -5.9, "upper_mark_eV": -0.1}, "H 1s": {"electrons_per_atom": 0.4, "centre_eV": -5.45, "lower_mark_eV": -5.9, "upper_mark_eV": -2.9}}, "shares_within_0.3_eV_of_the_valence_band_top_percent": {"O 2p": 72, "N 2p": 24, "the rest": 4}, "shares_within_0.3_eV_of_the_conduction_band_bottom_percent": {"H 1s": 3, "Ti 3d": 3, "O 2p": 1, "N 2p": 1, "the rest": 92}, "shares_of_the_highest_filled_state_percent": {"O 2p": 88, "N 2p": 10, "the rest": 3}, "shares_of_the_lowest_empty_state_percent": {"H 1s": 3, "Ti 3d": 1, "O 2p": 1, "the rest": 95}}, "ground_state": {"method": "r²SCAN", "program": "our DFT code", "energy_above_hull_meV_per_atom": 20, "magnetic_order": "none"}, "notes_on_the_results": {"notes": ["The highest energy at which K 3p holds most of the states is −11.69 eV, and the next band begins 5.70 eV above that.", "The rest of the states lies in shells that aren't named, such as most elements' outer s, or in no orbital, as between the atoms. At the conduction-band bottom it is so large that the named shells are a poor description. Most metals' empty p shells aren't projected on, so their neighbours' counts and shares take in part of that weight."]}, "run_times": {"this_property": ["Our DFT code, r²SCAN single point with density of states (20 atoms, 4×4×4 k-mesh, 648-point k-mesh for the density of states): 74 s on 16 vCPUs (Intel Xeon)."]}}